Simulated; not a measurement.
{"formula": "LiCaMgSiN3", "space_group": "C2/m", "property": "Seebeck coefficient against doping and temperature", "of": {"carriers": "holes"}, "method": {"name": "Boltzmann equation at a constant relaxation time, on r²SCAN's bands with spin–orbit coupling", "program": "The DFT code and BoltzTraP2 26.3.1", "known_error": "In our only tests with gaps over 1 eV in r²SCAN, on three oxides and TiCoSb, whose gaps reach 2.2 eV, it fell short of all 14 measured coefficients, typically by a third."}, "notes": ["BoltzTraP2 interpolated the bands from 306 k-points that symmetry leaves distinct, and misses further points near the edges by about 1 meV.", "Each mass is that of one parabolic band with as many holes and the same conductivity or Seebeck coefficient.", "The values without an axis are for grains of all orientations side by side. In so low a symmetry the axes are the conductivity's principal ones, which are found anew at each doping and temperature.", "While one sign of carrier conducts, the coefficient depends on how the relaxation time changes with energy, and not on its length. The second set of values has scattering in proportion to the density of states, which in doped crystals missed measurements by more, nearly always falling short, and sometimes had the wrong sign.", "The highest power factor is sought among the dopings of 10¹⁷ to 10²¹ per cm³ that give the coefficient the carriers' own sign, and leave the Fermi level within 0.5 eV of the gap.", "Doping only moves the Fermi level in the static crystal's bands, which is crude at 10²¹ per cm³. Phonon drag and polarons are left out, and whether the crystal can be so doped or so heated isn't calculated.", "The remaining notes are on the crystal's structure and ground state.", "The gap in r²SCAN is typically 20 to 30% too narrow, by our tests."], "structure": {"cell": {"a": 5.55, "b": 9.82, "c": 5.984, "beta": 97.03}, "sites": [["Li", "4i", 0.1804, 0, 0.41], ["Ca", "4g", 0, 0.1804, 0], ["Mg", "4h", 0, 0.2648, 0.5], ["Si", "4i", 0.37, 0, 0.8216], ["N", "4i", 0.3081, 0, 0.1102], ["N", "8j", 0.2464, 0.3549, 0.3103]], "relaxed_in": "r²SCAN", "starting_structure": "a calculated one from the Materials Project"}, "values": {"net_doping_per_cm3": [1e+18, 1e+19, 1e+20, 1e+21], "seebeck_coefficient_microvolt_per_K": {"300 K": [554, 357, 172, 56], "600 K": [652, 455, 262, 108], "900 K": [712, 514, 319, 143]}, "seebeck_coefficient_with_scattering_by_density_of_states_microvolt_per_K": {"300 K": [499, 304, 125, 8], "600 K": [587, 389, 197, 36], "900 K": [640, 442, 246, 69]}, "seebeck_coefficient_by_axis_microvolt_per_K": {"best conducting": {"300 K": [554, 357, 172, 58], "600 K": [653, 456, 263, 111], "900 K": [715, 517, 321, 146]}, "second": {"300 K": [555, 358, 173, 54], "600 K": [651, 453, 260, 99], "900 K": [706, 508, 312, 134]}, "third": {"300 K": [555, 358, 172, 50], "600 K": [651, 453, 260, 108], "900 K": [716, 518, 323, 154]}}, "conductivity_over_relaxation_time_1e18_per_ohm_m_s": {"300 K": [0.025, 0.25, 2.4, 19], "600 K": [0.022, 0.22, 2.1, 17], "900 K": [0.018, 0.18, 1.8, 15]}, "conductivity_over_relaxation_time_by_axis_1e18_per_ohm_m_s": {"best conducting": {"300 K": [0.048, 0.48, 4.6, 37], "600 K": [0.042, 0.42, 4.1, 34], "900 K": [0.035, 0.35, 3.5, 29]}, "second": {"300 K": [0.022, 0.22, 2.1, 17], "600 K": [0.019, 0.19, 1.9, 15], "900 K": [0.016, 0.16, 1.6, 13]}, "third": {"300 K": [0.0044, 0.044, 0.43, 3.2], "600 K": [0.0038, 0.038, 0.37, 2.9], "900 K": [0.0032, 0.032, 0.31, 2.6]}}, "fermi_level_below_the_valence_band_top_eV": {"300 K": [-0.1, -0.04, 0.03, 0.19], "600 K": [-0.26, -0.14, -0.02, 0.17], "900 K": [-0.46, -0.28, -0.09, 0.13]}, "conductivity_mass_in_electron_masses": {"300 K": [1.1, 1.1, 1.2, 1.5], "600 K": [1.3, 1.3, 1.3, 1.6], "900 K": [1.6, 1.6, 1.6, 1.9]}, "seebeck_mass_in_electron_masses": {"300 K": [1.6, 1.6, 1.6, 1.9], "600 K": [1.7, 1.7, 1.7, 2.0], "900 K": [1.8, 1.8, 1.8, 1.9]}, "highest_power_factor_over_relaxation_time_1e10_W_per_m_K2_s": {"300 K": 7.4, "600 K": 20, "900 K": 31}, "doping_at_that_power_factor_per_cm3": {"300 K": 2e+20, "600 K": 6e+20, "900 K": 8e+20}, "seebeck_coefficient_at_that_power_factor_microvolt_per_K": {"300 K": 138, "600 K": 132, "900 K": 162}, "gap_of_these_bands_eV": 3.46}, "ground_state": {"method": "r²SCAN", "program": "dft", "energy_above_hull_meV_per_atom": 3, "magnetic_order": "none"}, "notes_on_the_results": {"notes": ["The bands have a gap of 3.46 eV, against a gap of 3.46 eV without spin–orbit coupling.", "Within 0.3 eV of their top, the valence bands have maxima at the zone-boundary point k = (0, 1, 0.5) (one valley). Here k is in the reciprocal axes of the conventional cell. Valleys with a barrier of under 15 meV between them count as one."]}, "run_times": {"this_property": ["r²SCAN+SOC single point with band energies, 3 runs (14 atoms, 60 k-points): from 15 s (bands at 77 k-points) to 34 s (bands at 217 k-points) on 16 vCPUs (AMD EPYC), summing to 64 s.", "BoltzTraP2, band interpolation and Boltzmann transport (14 atoms, 9 bands, 306 irreducible k-points): 10 s on 4 vCPUs (Intel Xeon).", "BoltzTraP2, band interpolation and search for valleys (14 atoms, 9 bands, 306 irreducible k-points): 5 s on 4 vCPUs (Intel Xeon).", "Together these used 18 vCPU-minutes."]}}